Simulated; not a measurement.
{"material": "amorphous Ti₀.₉Al₀.₁O₁.₁₉N₀.₅₁ on GaN", "family": "amorphous insulators on GaN and silicon carbide", "design": {"channel": "GaN", "host": "Ti", "guest": "Al", "share": 0.1, "nitrogen": 0.3}, "what": "one periodic stack of amorphous Ti₀.₉Al₀.₁O₁.₁₉N₀.₅₁ and GaN(0001), with two interfaces", "formula": "Al4Ga120Ti39H18N144O57", "method": "Quenched from the melt with the learned potential PET-MAD, and partly relaxed in r²SCAN with the channel's inner planes held. The barriers use this stack's line-up, HSE06 edges for the channel, and dielectric-dependent PBE0 edges for the vibrating glass. The channel is two mirrored halves, whose backs are capped with hydrogen and face each other across a gap.", "check_against_measurements": {"summary": "Barriers for holes were compared with 18 photoemission values from three groups, mostly of simple oxides on GaN. A change of insulator within one group's values was 0.63 eV off, against 1.03 eV for predicting no change, but among the metal oxides alone it was hardly better than predicting no change. Barriers for electrons failed the same check (1.6 eV off, no better than no change), and oxynitrides, the interface's own dipole and the other properties are unchecked.", "properties": {"barrier for holes": {"bar": "missed, with an error in a change of 0.63 eV, where 0.5 was allowed and predicting no change gives 1.03", "least_change_taken_as_resolved": "0.65 eV"}}, "failed": {"barrier for electrons": "an error in a change of 1.63 eV, against a bar of 0.50 and 1.60 for predicting no change"}}, "known_limit": "Against 12 measured cases on GaN and SiC, ten of this method's conduction edges were within about 0.8 eV, as often high as low. MgO's was about 3 eV too low, and that of an oxide of Al and Ti 1.5 eV too high. So a change in the barrier for electrons between insulators was no better than predicting none.", "caveats": ["By our own rule, a cell is partly crystallised if its cations' strongest Bragg peak is over half a perfect crystal's. Glassy ones have 0.15 to 0.4 of it, and some lie between.", "The hybrid's gaps of these glasses can miss those of real films by about 2 eV either way. Silica's is 9.9 eV against a measured 8.9 (Afanas'ev and Stesmans, 2000), and MgO's barriers on GaN are 2.3 eV for holes and 0.1 for electrons, against a measured 1.2 and 2.8 (Supardan and colleagues, 2019)."], "why_null": "On GaN, this method put the conduction edge about 3 eV too low for MgO, and 1.5 eV too high for an oxide of Al and Ti, so it gives no barrier for electrons for insulators like those.", "against_photoemission": "This very pair wasn't compared. In the check's TiO₂ on GaN, the insulator's conduction edge over the channel's valence edge is 0.53 eV above one group's measured value, and the barrier for holes is 0.34 eV above one group's measured value. Nitrogen moves the valence edge, and this design may miss by another amount.", "quench_ps": 13.8, "partly_crystallised": false, "strongest_bragg_peak_of_the_cations": 0.431, "barriers_ev": {"electrons": null, "holes": -0.028}, "r2scan_gap_at_one_k_point_ev": 0.844, "largest_force_left_ev_angstrom": 0.364, "structure_from_learned_potential": {"lattice_angstrom": [[9.567, 5.524, 0.0], [-9.567, 5.524, 0.0], [0.0, 0.0, 45.634]], "sites_fractional": [["Ga", 0.9961, 0.4998, 0.6135], ["Ga", 0.1621, 0.8327, 0.6142], ["Ga", 0.9994, 0.0016, 0.6149], ["Ga", 0.1609, 0.3344, 0.6152], ["Ga", 0.329, 0.6683, 0.6166], ["Ga", 0.3301, 0.1691, 0.6135], ["Ga", 0.497, 0.4989, 0.6143], ["Ga", 0.6656, 0.8371, 0.6171], ["Ga", 0.4947, 0.0002, 0.6133], ["Ga", 0.663, 0.3324, 0.6129], ["Ga", 0.8316, 0.6692, 0.6143], ["Ga", 0.8319, 0.1695, 0.6173], ["N", 0.1645, 0.6676, 0.6003], ["N", 0.3288, 0.0011, 0.6005], ["N", 0.1642, 0.1695, 0.6005], ["N", 0.3292, 0.5004, 0.6015], ["N", 0.497, 0.8335, 0.601], ["N", 0.496, 0.334, 0.5997], ["N", 0.6636, 0.6693, 0.6015], ["N", 0.8318, 0.0018, 0.6021], ["N", 0.6646, 0.1659, 0.6006], ["N", 0.8297, 0.5014, 0.6006], ["N", 0.9983, 0.8354, 0.6], ["N", 0.9952, 0.332, 0.6003], ["Ga", 0.1672, 0.667, 0.5579], ["Ga", 0.3327, 1.0, 0.5577], ["Ga", 0.1661, 0.1671, 0.5579], ["Ga", 0.3324, 0.5001, 0.5584], ["Ga", 0.4997, 0.8327, 0.5583], ["Ga", 0.4993, 0.3336, 0.5573], ["Ga", 0.6663, 0.6676, 0.5584], ["Ga", 0.8329, 0.0002, 0.5588], ["Ga", 0.6672, 0.1664, 0.5579], ["Ga", 0.8332, 0.5006, 0.5577], ["Ga", 0.0001, 0.8339, 0.5577], ["Ga", 0.9992, 0.3324, 0.5579], ["N", 0.0, 0.5, 0.5439], ["N", 0.1667, 0.8333, 0.5439], ["N", 0.0, 0.0, 0.5439], ["N", 0.1667, 0.3333, 0.5439], ["N", 0.3333, 0.6667, 0.5439], ["N", 0.3333, 0.1667, 0.5439], ["N", 0.5, 0.5, 0.5439], ["N", 0.6667, 0.8333, 0.5439], ["N", 0.5, 0.0, 0.5439], ["N", 0.6667, 0.3333, 0.5439], ["N", 0.8333, 0.6667, 0.5439], ["N", 0.8333, 0.1667, 0.5439], ["Ga", 0.0, 0.5, 0.501], ["Ga", 0.1667, 0.8333, 0.501], ["Ga", 0.0, 0.0, 0.501], ["Ga", 0.1667, 0.3333, 0.501], ["Ga", 0.3333, 0.6667, 0.501], ["Ga", 0.3333, 0.1667, 0.501], ["Ga", 0.5, 0.5, 0.501], ["Ga", 0.6667, 0.8333, 0.501], ["Ga", 0.5, 0.0, 0.501], ["Ga", 0.6667, 0.3333, 0.501], ["Ga", 0.8333, 0.6667, 0.501], ["Ga", 0.8333, 0.1667, 0.501], ["N", 0.1667, 0.6667, 0.487], ["N", 0.3333, 1.0, 0.487], ["N", 0.1667, 0.1667, 0.487], ["N", 0.3333, 0.5, 0.487], ["N", 0.5, 0.8333, 0.487], ["N", 0.5, 0.3333, 0.487], ["N", 0.6667, 0.6667, 0.487], ["N", 0.8333, 1.0, 0.487], ["N", 0.6667, 0.1667, 0.487], ["N", 0.8333, 0.5, 0.487], ["N", 0.0, 0.8333, 0.487], ["N", 1.0, 0.3333, 0.487], ["Ga", 0.1667, 0.6667, 0.4441], ["Ga", 0.3333, 1.0, 0.4441], ["Ga", 0.1667, 0.1667, 0.4441], ["Ga", 0.3333, 0.5, 0.4441], ["Ga", 0.5, 0.8333, 0.4441], ["Ga", 0.5, 0.3333, 0.4441], ["Ga", 0.6667, 0.6667, 0.4441], ["Ga", 0.8333, 1.0, 0.4441], ["Ga", 0.6667, 0.1667, 0.4441], ["Ga", 0.8333, 0.5, 0.4441], ["Ga", 0.0, 0.8333, 0.4441], ["Ga", 1.0, 0.3333, 0.4441], ["N", 0.0, 0.5, 0.4301], ["N", 0.1667, 0.8333, 0.4301], ["N", 0.0, 0.0, 0.4301], ["N", 0.1667, 0.3333, 0.4301], ["N", 0.3333, 0.6667, 0.4301], ["N", 0.3333, 0.1667, 0.4301], ["N", 0.5, 0.5, 0.4301], ["N", 0.6667, 0.8333, 0.4301], ["N", 0.5, 0.0, 0.4301], ["N", 0.6667, 0.3333, 0.4301], ["N", 0.8333, 0.6667, 0.4301], ["N", 0.8333, 0.1667, 0.4301], ["Ga", 0.0, 0.5, 0.3872], ["Ga", 0.1667, 0.8333, 0.3872], ["Ga", 0.0, 0.0, 0.3872], ["Ga", 0.1667, 0.3333, 0.3872], ["Ga", 0.3333, 0.6667, 0.3872], ["Ga", 0.3333, 0.1667, 0.3872], ["Ga", 0.5, 0.5, 0.3872], ["Ga", 0.6667, 0.8333, 0.3872], ["Ga", 0.5, 0.0, 0.3872], ["Ga", 0.6667, 0.3333, 0.3872], ["Ga", 0.8333, 0.6667, 0.3872], ["Ga", 0.8333, 0.1667, 0.3872], ["N", 0.1667, 0.6667, 0.3732], ["N", 0.3333, 1.0, 0.3732], ["N", 0.1667, 0.1667, 0.3732], ["N", 0.3333, 0.5, 0.3732], ["N", 0.5, 0.8333, 0.3732], ["N", 0.5, 0.3333, 0.3732], ["N", 0.6667, 0.6667, 0.3732], ["N", 0.8333, 1.0, 0.3732], ["N", 0.6667, 0.1667, 0.3732], ["N", 0.8333, 0.5, 0.3732], ["N", 0.0, 0.8333, 0.3732], ["N", 1.0, 0.3333, 0.3732], ["H", 0.3333, 1.0, 0.3508], ["H", 0.1667, 0.1667, 0.3508], ["H", 0.3333, 0.5, 0.3508], ["H", 0.5, 0.8333, 0.3508], ["H", 0.6667, 0.6667, 0.3508], ["H", 0.6667, 0.1667, 0.3508], ["H", 0.8333, 0.5, 0.3508], ["H", 0.0, 0.8333, 0.3508], ["H", 1.0, 0.3333, 0.3508], ["Ga", 0.001, 0.5039, 0.0007], ["Ga", 0.1667, 0.8385, 0.0012], ["Ga", 0.9986, 0.0019, 0.0033], ["Ga", 0.1645, 0.3364, 0.0016], ["Ga", 0.3338, 0.6715, 0.0008], ["Ga", 0.3357, 0.1706, 0.9983], ["Ga", 0.5038, 0.5056, 0.0004], ["Ga", 0.6651, 0.8366, 0.0016], ["Ga", 0.5002, 0.0059, 0.9993], ["Ga", 0.6667, 0.3371, 0.9991], ["Ga", 0.8338, 0.6696, 0.0005], ["Ga", 0.8321, 0.1716, 0.002], ["N", 0.1664, 0.6706, 0.0142], ["N", 0.3338, 0.0053, 0.0139], ["N", 0.1699, 0.1704, 0.0135], ["N", 0.335, 0.504, 0.0134], ["N", 0.4986, 0.8383, 0.0146], ["N", 0.4992, 0.3361, 0.0134], ["N", 0.6684, 0.6709, 0.015], ["N", 0.8318, 0.004, 0.0154], ["N", 0.6643, 0.1708, 0.0144], ["N", 0.8334, 0.5022, 0.014], ["N", 0.9996, 0.8344, 0.0154], ["N", 0.999, 0.3381, 0.0156], ["Ga", 0.1665, 0.667, 0.057], ["Ga", 0.3339, 0.0011, 0.0567], ["Ga", 0.1682, 0.1674, 0.0569], ["Ga", 0.3341, 0.5009, 0.0568], ["Ga", 0.4999, 0.8344, 0.0571], ["Ga", 0.5, 0.3333, 0.0564], ["Ga", 0.6672, 0.6671, 0.0573], ["Ga", 0.8327, 0.0004, 0.0577], ["Ga", 0.6659, 0.1671, 0.0569], ["Ga", 0.8332, 0.4999, 0.0568], ["Ga", 0.9998, 0.8326, 0.0576], ["Ga", 0.9997, 0.334, 0.0576], ["N", 0.0, 0.5, 0.0709], ["N", 0.1667, 0.8333, 0.0709], ["N", 0.0, 0.0, 0.0709], ["N", 0.1667, 0.3333, 0.0709], ["N", 0.3333, 0.6667, 0.0709], ["N", 0.3333, 0.1667, 0.0709], ["N", 0.5, 0.5, 0.0709], ["N", 0.6667, 0.8333, 0.0709], ["N", 0.5, 0.0, 0.0709], ["N", 0.6667, 0.3333, 0.0709], ["N", 0.8333, 0.6667, 0.0709], ["N", 0.8333, 0.1667, 0.0709], ["Ga", 0.0, 0.5, 0.1138], ["Ga", 0.1667, 0.8333, 0.1138], ["Ga", 0.0, 0.0, 0.1138], ["Ga", 0.1667, 0.3333, 0.1138], ["Ga", 0.3333, 0.6667, 0.1138], ["Ga", 0.3333, 0.1667, 0.1138], ["Ga", 0.5, 0.5, 0.1138], ["Ga", 0.6667, 0.8333, 0.1138], ["Ga", 0.5, 0.0, 0.1138], ["Ga", 0.6667, 0.3333, 0.1138], ["Ga", 0.8333, 0.6667, 0.1138], ["Ga", 0.8333, 0.1667, 0.1138], ["N", 0.1667, 0.6667, 0.1279], ["N", 0.3333, 1.0, 0.1279], ["N", 0.1667, 0.1667, 0.1279], ["N", 0.3333, 0.5, 0.1279], ["N", 0.5, 0.8333, 0.1279], ["N", 0.5, 0.3333, 0.1279], ["N", 0.6667, 0.6667, 0.1279], ["N", 0.8333, 1.0, 0.1279], ["N", 0.6667, 0.1667, 0.1279], ["N", 0.8333, 0.5, 0.1279], ["N", 0.0, 0.8333, 0.1279], ["N", 1.0, 0.3333, 0.1279], ["Ga", 0.1667, 0.6667, 0.1707], ["Ga", 0.3333, 1.0, 0.1707], ["Ga", 0.1667, 0.1667, 0.1707], ["Ga", 0.3333, 0.5, 0.1707], ["Ga", 0.5, 0.8333, 0.1707], ["Ga", 0.5, 0.3333, 0.1707], ["Ga", 0.6667, 0.6667, 0.1707], ["Ga", 0.8333, 1.0, 0.1707], ["Ga", 0.6667, 0.1667, 0.1707], ["Ga", 0.8333, 0.5, 0.1707], ["Ga", 0.0, 0.8333, 0.1707], ["Ga", 1.0, 0.3333, 0.1707], ["N", 0.0, 0.5, 0.1848], ["N", 0.1667, 0.8333, 0.1848], ["N", 0.0, 0.0, 0.1848], ["N", 0.1667, 0.3333, 0.1848], ["N", 0.3333, 0.6667, 0.1848], ["N", 0.3333, 0.1667, 0.1848], ["N", 0.5, 0.5, 0.1848], ["N", 0.6667, 0.8333, 0.1848], ["N", 0.5, 0.0, 0.1848], ["N", 0.6667, 0.3333, 0.1848], ["N", 0.8333, 0.6667, 0.1848], ["N", 0.8333, 0.1667, 0.1848], ["Ga", 0.0, 0.5, 0.2277], ["Ga", 0.1667, 0.8333, 0.2277], ["Ga", 0.0, 0.0, 0.2277], ["Ga", 0.1667, 0.3333, 0.2277], ["Ga", 0.3333, 0.6667, 0.2277], ["Ga", 0.3333, 0.1667, 0.2277], ["Ga", 0.5, 0.5, 0.2277], ["Ga", 0.6667, 0.8333, 0.2277], ["Ga", 0.5, 0.0, 0.2277], ["Ga", 0.6667, 0.3333, 0.2277], ["Ga", 0.8333, 0.6667, 0.2277], ["Ga", 0.8333, 0.1667, 0.2277], ["N", 0.1667, 0.6667, 0.2417], ["N", 0.3333, 1.0, 0.2417], ["N", 0.1667, 0.1667, 0.2417], ["N", 0.3333, 0.5, 0.2417], ["N", 0.5, 0.8333, 0.2417], ["N", 0.5, 0.3333, 0.2417], ["N", 0.6667, 0.6667, 0.2417], ["N", 0.8333, 1.0, 0.2417], ["N", 0.6667, 0.1667, 0.2417], ["N", 0.8333, 0.5, 0.2417], ["N", 0.0, 0.8333, 0.2417], ["N", 1.0, 0.3333, 0.2417], ["H", 0.3333, 1.0, 0.264], ["H", 0.1667, 0.1667, 0.264], ["H", 0.3333, 0.5, 0.264], ["H", 0.5, 0.8333, 0.264], ["H", 0.6667, 0.6667, 0.264], ["H", 0.6667, 0.1667, 0.264], ["H", 0.8333, 0.5, 0.264], ["H", 0.0, 0.8333, 0.264], ["H", 1.0, 0.3333, 0.264], ["Ti", 0.1836, 0.6574, 0.9336], ["O", 0.004, 0.304, 0.7643], ["O", 0.1531, 0.991, 0.9149], ["O", 0.4176, 0.4144, 0.9081], ["O", 0.9794, 0.163, 0.9183], ["Ti", 0.7745, 0.9423, 0.7806], ["O", 0.674, 0.9395, 0.8556], ["Ti", 0.4906, 0.0905, 0.801], ["O", 0.8734, 0.9941, 0.7488], ["N", 0.4645, 0.1536, 0.7027], ["Ti", 0.1111, 0.4602, 0.743], ["Ti", 0.9604, 0.9455, 0.8285], ["N", 0.6035, 0.1525, 0.8397], ["O", 0.1835, 0.2395, 0.8821], ["Ti", 0.2657, 0.4243, 0.8889], ["N", 0.667, 0.0053, 0.9169], ["Ti", 0.1574, 0.7742, 0.7348], ["N", 0.0067, 0.4948, 0.6547], ["O", 0.0286, 0.706, 0.8044], ["O", 0.3058, 0.8745, 0.7046], ["N", 0.4889, 0.1198, 0.76], ["O", 0.3276, 0.6947, 0.9601], ["O", 0.6589, 0.4657, 0.7025], ["O", 0.8392, 0.3471, 0.9172], ["N", 0.213, 0.1376, 0.7579], ["O", 0.0557, 0.1681, 0.7083], ["O", 0.6317, 0.328, 0.6522], ["Ti", 0.9803, 0.8242, 0.6783], ["Ti", 0.9928, 0.3223, 0.9401], ["Ti", 0.8198, 0.5014, 0.9346], ["O", 0.3469, 0.3182, 0.7037], ["O", 0.3386, 0.9279, 0.8112], ["N", 0.1415, 0.0191, 0.8186], ["Ti", 0.163, 0.8498, 0.8253], ["O", 0.1613, 0.0094, 0.7], ["O", 0.0108, 0.5135, 0.9587], ["Al", 0.0167, 0.2747, 0.8013], ["O", 0.6876, 0.5231, 0.9127], ["O", 0.985, 0.8121, 0.8521], ["Ti", 0.6512, 0.0149, 0.6723], ["O", 0.3989, 0.5135, 0.8588], ["Ti", 0.6938, 0.8418, 0.7183], ["N", 0.4937, 0.0148, 0.957], ["Ti", 0.6655, 0.6801, 0.94], ["O", 0.8671, 0.3762, 0.7099], ["Ti", 0.4181, 0.7086, 0.767], ["O", 0.9286, 0.0033, 0.8659], ["O", 0.1617, 0.8265, 0.6553], ["Ti", 0.923, 0.7229, 0.7759], ["Ti", 0.8108, 0.0054, 0.9403], ["O", 0.8406, 0.8215, 0.7974], ["Ti", 0.984, 0.8461, 0.94], ["O", 0.0301, 0.0054, 0.6552], ["Ti", 0.4026, 0.2177, 0.7394], ["Ti", 0.7281, 0.0945, 0.8323], ["N", 0.5349, 0.6638, 0.7106], ["Ti", 0.4749, 0.9907, 0.7306], ["O", 0.661, 0.0252, 0.7954], ["O", 0.104, 0.4816, 0.8102], ["O", 0.3582, 0.1727, 0.9559], ["O", 0.1293, 0.3372, 0.9626], ["Al", 0.5656, 0.2412, 0.8675], ["O", 0.1791, 0.5066, 0.9158], ["N", 0.819, 0.174, 0.6594], ["O", 0.1646, 0.8602, 0.9605], ["Ti", 0.1531, 0.6453, 0.6742], ["Ti", 0.011, 0.6893, 0.8739], ["N", 0.3004, 0.5241, 0.7524], ["Ti", 0.5234, 0.3438, 0.6778], ["O", 0.7045, 0.6997, 0.8607], ["O", 0.918, 0.078, 0.8079], ["N", 0.0185, 0.6875, 0.7022], ["O", 0.9179, 0.5146, 0.8607], ["O", 0.4965, 0.4981, 0.6557], ["Ti", 0.7237, 0.8469, 0.8811], ["N", 0.8302, 0.1796, 0.9604], ["O", 0.6196, 0.7973, 0.7607], ["Ti", 0.0522, 0.0723, 0.8967], ["O", 0.3283, 0.1721, 0.6552], ["Ti", 0.4912, 0.661, 0.6706], ["O", 0.8168, 0.5712, 0.7532], ["N", 0.641, 0.8437, 0.6594], ["N", 0.8546, 0.8713, 0.9157], ["O", 0.8662, 0.8487, 0.7056], ["Ti", 0.8396, 0.5236, 0.7158], ["Al", 0.3063, 0.9919, 0.9373], ["Ti", 0.503, 0.3272, 0.9328], ["O", 0.9031, 0.2697, 0.832], ["O", 0.8549, 0.7031, 0.654], ["N", 0.326, 0.6637, 0.6588], ["O", 0.1807, 0.7579, 0.8585], ["Ti", 0.3402, 0.0209, 0.6776], ["O", 0.5336, 0.5196, 0.9599], ["Ti", 0.9638, 0.3432, 0.6787], ["O", 0.128, 0.3019, 0.6559], ["Ti", 0.1564, 0.1762, 0.6773], ["O", 0.5768, 0.7049, 0.9064], ["N", 0.6681, 0.3486, 0.9569], ["Ti", 0.4177, 0.4747, 0.7297], ["Ti", 0.2591, 0.1892, 0.7973], ["O", 0.9739, 0.9789, 0.9635], ["O", 0.3164, 0.8367, 0.9183], ["N", 0.6514, 0.8329, 0.9598], ["Ti", 0.6708, 0.1806, 0.9315], ["O", 0.4852, 0.0064, 0.6549], ["N", 0.0595, 0.8546, 0.7524], ["Ti", 0.062, 0.0248, 0.733], ["O", 0.3919, 0.6655, 0.8075], ["O", 0.579, 0.3998, 0.8599], ["Al", 0.0059, 0.4435, 0.8434], ["O", 0.0112, 0.675, 0.9156], ["Ti", 0.5656, 0.5335, 0.8772], ["Ti", 0.2719, 0.5049, 0.8244], ["O", 0.0813, 0.6031, 0.7529], ["N", 0.5302, 0.2057, 0.9073], ["O", 0.1594, 0.4646, 0.861], ["N", 0.361, 0.8272, 0.7541], ["N", 0.4716, 0.3904, 0.7562], ["O", 0.4198, 0.208, 0.811], ["N", 0.8382, 0.6728, 0.9584], ["Ti", 0.4999, 0.8716, 0.9373], ["O", 0.1319, 0.4902, 0.7018], ["O", 0.1991, 0.3149, 0.8104], ["N", 0.6347, 0.978, 0.713]]}, "structure_after_r2scan": {"lattice_angstrom": [[9.567, 5.524, 0.0], [-9.567, 5.524, 0.0], [0.0, 0.0, 45.634]], "sites_fractional": [["Ga", 0.9979, 0.4947, 0.614], ["Ga", 0.165, 0.8299, 0.6147], ["Ga", 0.001, 0.996, 0.6154], ["Ga", 0.1626, 0.3283, 0.6144], ["Ga", 0.3325, 0.6657, 0.6151], ["Ga", 0.3329, 0.1623, 0.6137], ["Ga", 0.4996, 0.5002, 0.6135], ["Ga", 0.6681, 0.8325, 0.6149], ["Ga", 0.4982, 0.9959, 0.6134], ["Ga", 0.6606, 0.328, 0.615], ["Ga", 0.8336, 0.6657, 0.6138], ["Ga", 0.8338, 0.1651, 0.6163], ["N", 0.1647, 0.6639, 0.6004], ["N", 0.3326, 0.9959, 0.6002], ["N", 0.1665, 0.1636, 0.6006], ["N", 0.3292, 0.496, 0.6007], ["N", 0.5001, 0.8313, 0.6], ["N", 0.4964, 0.3318, 0.6003], ["N", 0.6682, 0.667, 0.6001], ["N", 0.8358, 0.9992, 0.6014], ["N", 0.666, 0.1642, 0.601], ["N", 0.8293, 0.495, 0.6015], ["N", 0.0012, 0.8318, 0.5999], ["N", 0.9975, 0.3282, 0.6], ["Ga", 0.1668, 0.6667, 0.5581], ["Ga", 0.3331, 0.9992, 0.5577], ["Ga", 0.1664, 0.1663, 0.5581], ["Ga", 0.3323, 0.4994, 0.5581], ["Ga", 0.5, 0.8329, 0.5579], ["Ga", 0.4994, 0.3332, 0.5578], ["Ga", 0.6672, 0.6674, 0.5578], ["Ga", 0.8339, 0.0003, 0.5586], ["Ga", 0.6671, 0.1664, 0.5583], ["Ga", 0.8328, 0.4993, 0.5583], ["Ga", 0.0006, 0.8337, 0.5578], ["Ga", 0.9995, 0.3322, 0.5578], ["N", 0.0, 0.5, 0.5439], ["N", 0.1667, 0.8333, 0.5439], ["N", 0.0, 0.0, 0.5439], ["N", 0.1667, 0.3333, 0.5439], ["N", 0.3333, 0.6667, 0.5439], ["N", 0.3333, 0.1667, 0.5439], ["N", 0.5, 0.5, 0.5439], ["N", 0.6667, 0.8333, 0.5439], ["N", 0.5, 0.0, 0.5439], ["N", 0.6667, 0.3333, 0.5439], ["N", 0.8333, 0.6667, 0.5439], ["N", 0.8333, 0.1667, 0.5439], ["Ga", 0.0, 0.5, 0.501], ["Ga", 0.1667, 0.8333, 0.501], ["Ga", 0.0, 0.0, 0.501], ["Ga", 0.1667, 0.3333, 0.501], ["Ga", 0.3333, 0.6667, 0.501], ["Ga", 0.3333, 0.1667, 0.501], ["Ga", 0.5, 0.5, 0.501], ["Ga", 0.6667, 0.8333, 0.501], ["Ga", 0.5, 0.0, 0.501], ["Ga", 0.6667, 0.3333, 0.501], ["Ga", 0.8333, 0.6667, 0.501], ["Ga", 0.8333, 0.1667, 0.501], ["N", 0.1667, 0.6667, 0.487], ["N", 0.3333, 1.0, 0.487], ["N", 0.1667, 0.1667, 0.487], ["N", 0.3333, 0.5, 0.487], ["N", 0.5, 0.8333, 0.487], ["N", 0.5, 0.3333, 0.487], ["N", 0.6667, 0.6667, 0.487], ["N", 0.8333, 1.0, 0.487], ["N", 0.6667, 0.1667, 0.487], ["N", 0.8333, 0.5, 0.487], ["N", 0.0, 0.8333, 0.487], ["N", 1.0, 0.3333, 0.487], ["Ga", 0.1667, 0.6667, 0.4441], ["Ga", 0.3333, 1.0, 0.4441], ["Ga", 0.1667, 0.1667, 0.4441], ["Ga", 0.3333, 0.5, 0.4441], ["Ga", 0.5, 0.8333, 0.4441], ["Ga", 0.5, 0.3333, 0.4441], ["Ga", 0.6667, 0.6667, 0.4441], ["Ga", 0.8333, 1.0, 0.4441], ["Ga", 0.6667, 0.1667, 0.4441], ["Ga", 0.8333, 0.5, 0.4441], ["Ga", 0.0, 0.8333, 0.4441], ["Ga", 1.0, 0.3333, 0.4441], ["N", 0.0, 0.5, 0.4301], ["N", 0.1667, 0.8333, 0.4301], ["N", 0.0, 0.0, 0.4301], ["N", 0.1667, 0.3333, 0.4301], ["N", 0.3333, 0.6667, 0.4301], ["N", 0.3333, 0.1667, 0.4301], ["N", 0.5, 0.5, 0.4301], ["N", 0.6667, 0.8333, 0.4301], ["N", 0.5, 0.0, 0.4301], ["N", 0.6667, 0.3333, 0.4301], ["N", 0.8333, 0.6667, 0.4301], ["N", 0.8333, 0.1667, 0.4301], ["Ga", 0.0, 0.5, 0.3872], ["Ga", 0.1667, 0.8333, 0.3872], ["Ga", 0.0, 0.0, 0.3872], ["Ga", 0.1667, 0.3333, 0.3872], ["Ga", 0.3333, 0.6667, 0.3872], ["Ga", 0.3333, 0.1667, 0.3872], ["Ga", 0.5, 0.5, 0.3872], ["Ga", 0.6667, 0.8333, 0.3872], ["Ga", 0.5, 0.0, 0.3872], ["Ga", 0.6667, 0.3333, 0.3872], ["Ga", 0.8333, 0.6667, 0.3872], ["Ga", 0.8333, 0.1667, 0.3872], ["N", 0.1667, 0.6667, 0.3732], ["N", 0.3333, 1.0, 0.3732], ["N", 0.1667, 0.1667, 0.3732], ["N", 0.3333, 0.5, 0.3732], ["N", 0.5, 0.8333, 0.3732], ["N", 0.5, 0.3333, 0.3732], ["N", 0.6667, 0.6667, 0.3732], ["N", 0.8333, 1.0, 0.3732], ["N", 0.6667, 0.1667, 0.3732], ["N", 0.8333, 0.5, 0.3732], ["N", 0.0, 0.8333, 0.3732], ["N", 1.0, 0.3333, 0.3732], ["H", 0.3333, 1.0, 0.3508], ["H", 0.1667, 0.1667, 0.3508], ["H", 0.3333, 0.5, 0.3508], ["H", 0.5, 0.8333, 0.3508], ["H", 0.6667, 0.6667, 0.3508], ["H", 0.6667, 0.1667, 0.3508], ["H", 0.8333, 0.5, 0.3508], ["H", 0.0, 0.8333, 0.3508], ["H", 1.0, 0.3333, 0.3508], ["Ga", 0.0032, 0.5026, 0.0005], ["Ga", 0.1677, 0.8374, 0.0017], ["Ga", 0.9998, 0.0013, 0.0033], ["Ga", 0.1662, 0.3352, 0.0008], ["Ga", 0.3355, 0.6707, 0.0007], ["Ga", 0.3367, 0.169, 0.9982], ["Ga", 0.5049, 0.5036, 0.9998], ["Ga", 0.6662, 0.8348, 0.0009], ["Ga", 0.5009, 0.0051, 0.9998], ["Ga", 0.6683, 0.3358, 0.9989], ["Ga", 0.8355, 0.668, 0.0001], ["Ga", 0.8337, 0.1697, 0.0018], ["N", 0.1682, 0.6698, 0.0142], ["N", 0.3346, 0.0045, 0.0142], ["N", 0.1711, 0.1696, 0.0134], ["N", 0.3364, 0.5029, 0.0131], ["N", 0.5005, 0.8375, 0.0144], ["N", 0.5005, 0.3347, 0.0133], ["N", 0.6694, 0.6693, 0.0146], ["N", 0.8325, 0.0019, 0.0153], ["N", 0.6663, 0.17, 0.0145], ["N", 0.8354, 0.5011, 0.0139], ["N", 0.0003, 0.8337, 0.0154], ["N", 0.0012, 0.3368, 0.0153], ["Ga", 0.1666, 0.6669, 0.0571], ["Ga", 0.334, 0.0012, 0.0569], ["Ga", 0.1684, 0.1675, 0.0568], ["Ga", 0.3342, 0.5006, 0.0566], ["Ga", 0.5002, 0.8344, 0.057], ["Ga", 0.5001, 0.3332, 0.0564], ["Ga", 0.6673, 0.6671, 0.057], ["Ga", 0.8326, 0.0001, 0.0576], ["Ga", 0.6663, 0.1672, 0.0569], ["Ga", 0.8334, 0.4999, 0.0567], ["Ga", 0.9996, 0.8325, 0.0576], ["Ga", 0.9999, 0.3339, 0.0574], ["N", 0.0, 0.5, 0.0709], ["N", 0.1667, 0.8333, 0.0709], ["N", 0.0, 0.0, 0.0709], ["N", 0.1667, 0.3333, 0.0709], ["N", 0.3333, 0.6667, 0.0709], ["N", 0.3333, 0.1667, 0.0709], ["N", 0.5, 0.5, 0.0709], ["N", 0.6667, 0.8333, 0.0709], ["N", 0.5, 0.0, 0.0709], ["N", 0.6667, 0.3333, 0.0709], ["N", 0.8333, 0.6667, 0.0709], ["N", 0.8333, 0.1667, 0.0709], ["Ga", 0.0, 0.5, 0.1138], ["Ga", 0.1667, 0.8333, 0.1138], ["Ga", 0.0, 0.0, 0.1138], ["Ga", 0.1667, 0.3333, 0.1138], ["Ga", 0.3333, 0.6667, 0.1138], ["Ga", 0.3333, 0.1667, 0.1138], ["Ga", 0.5, 0.5, 0.1138], ["Ga", 0.6667, 0.8333, 0.1138], ["Ga", 0.5, 0.0, 0.1138], ["Ga", 0.6667, 0.3333, 0.1138], ["Ga", 0.8333, 0.6667, 0.1138], ["Ga", 0.8333, 0.1667, 0.1138], ["N", 0.1667, 0.6667, 0.1279], ["N", 0.3333, 1.0, 0.1279], ["N", 0.1667, 0.1667, 0.1279], ["N", 0.3333, 0.5, 0.1279], ["N", 0.5, 0.8333, 0.1279], ["N", 0.5, 0.3333, 0.1279], ["N", 0.6667, 0.6667, 0.1279], ["N", 0.8333, 1.0, 0.1279], ["N", 0.6667, 0.1667, 0.1279], ["N", 0.8333, 0.5, 0.1279], ["N", 0.0, 0.8333, 0.1279], ["N", 1.0, 0.3333, 0.1279], ["Ga", 0.1667, 0.6667, 0.1707], ["Ga", 0.3333, 1.0, 0.1707], ["Ga", 0.1667, 0.1667, 0.1707], ["Ga", 0.3333, 0.5, 0.1707], ["Ga", 0.5, 0.8333, 0.1707], ["Ga", 0.5, 0.3333, 0.1707], ["Ga", 0.6667, 0.6667, 0.1707], ["Ga", 0.8333, 1.0, 0.1707], ["Ga", 0.6667, 0.1667, 0.1707], ["Ga", 0.8333, 0.5, 0.1707], ["Ga", 0.0, 0.8333, 0.1707], ["Ga", 1.0, 0.3333, 0.1707], ["N", 0.0, 0.5, 0.1848], ["N", 0.1667, 0.8333, 0.1848], ["N", 0.0, 0.0, 0.1848], ["N", 0.1667, 0.3333, 0.1848], ["N", 0.3333, 0.6667, 0.1848], ["N", 0.3333, 0.1667, 0.1848], ["N", 0.5, 0.5, 0.1848], ["N", 0.6667, 0.8333, 0.1848], ["N", 0.5, 0.0, 0.1848], ["N", 0.6667, 0.3333, 0.1848], ["N", 0.8333, 0.6667, 0.1848], ["N", 0.8333, 0.1667, 0.1848], ["Ga", 0.0, 0.5, 0.2277], ["Ga", 0.1667, 0.8333, 0.2277], ["Ga", 0.0, 0.0, 0.2277], ["Ga", 0.1667, 0.3333, 0.2277], ["Ga", 0.3333, 0.6667, 0.2277], ["Ga", 0.3333, 0.1667, 0.2277], ["Ga", 0.5, 0.5, 0.2277], ["Ga", 0.6667, 0.8333, 0.2277], ["Ga", 0.5, 0.0, 0.2277], ["Ga", 0.6667, 0.3333, 0.2277], ["Ga", 0.8333, 0.6667, 0.2277], ["Ga", 0.8333, 0.1667, 0.2277], ["N", 0.1667, 0.6667, 0.2417], ["N", 0.3333, 1.0, 0.2417], ["N", 0.1667, 0.1667, 0.2417], ["N", 0.3333, 0.5, 0.2417], ["N", 0.5, 0.8333, 0.2417], ["N", 0.5, 0.3333, 0.2417], ["N", 0.6667, 0.6667, 0.2417], ["N", 0.8333, 1.0, 0.2417], ["N", 0.6667, 0.1667, 0.2417], ["N", 0.8333, 0.5, 0.2417], ["N", 0.0, 0.8333, 0.2417], ["N", 1.0, 0.3333, 0.2417], ["H", 0.3333, 1.0, 0.264], ["H", 0.1667, 0.1667, 0.264], ["H", 0.3333, 0.5, 0.264], ["H", 0.5, 0.8333, 0.264], ["H", 0.6667, 0.6667, 0.264], ["H", 0.6667, 0.1667, 0.264], ["H", 0.8333, 0.5, 0.264], ["H", 0.0, 0.8333, 0.264], ["H", 1.0, 0.3333, 0.264], ["Ti", 0.1832, 0.6476, 0.9339], ["O", 0.0109, 0.2736, 0.7656], ["O", 0.156, 0.9844, 0.9157], ["O", 0.4293, 0.4054, 0.9077], ["O", 0.9746, 0.1568, 0.9165], ["Ti", 0.7961, 0.928, 0.782], ["O", 0.6852, 0.9251, 0.858], ["Ti", 0.5155, 0.0668, 0.7998], ["O", 0.8888, 0.9764, 0.7495], ["N", 0.4647, 0.1274, 0.7069], ["Ti", 0.1031, 0.4177, 0.7406], ["Ti", 0.9826, 0.925, 0.8288], ["N", 0.6131, 0.1401, 0.8402], ["O", 0.1938, 0.2313, 0.8831], ["Ti", 0.275, 0.4187, 0.889], ["N", 0.6639, 0.0027, 0.9174], ["Ti", 0.1693, 0.748, 0.7349], ["N", 0.0173, 0.4769, 0.6546], ["O", 0.0608, 0.6906, 0.8028], ["O", 0.31, 0.8529, 0.7046], ["N", 0.5372, 0.0853, 0.7597], ["O", 0.3338, 0.6931, 0.9602], ["O", 0.726, 0.4405, 0.7009], ["O", 0.844, 0.3399, 0.9175], ["N", 0.2365, 0.1273, 0.757], ["O", 0.0799, 0.1628, 0.7094], ["O", 0.6055, 0.3018, 0.6537], ["Ti", 0.9875, 0.8093, 0.6781], ["Ti", 0.9943, 0.3109, 0.9396], ["Ti", 0.8265, 0.4984, 0.9348], ["O", 0.3594, 0.319, 0.6907], ["O", 0.3624, 0.9054, 0.8098], ["N", 0.1645, 0.9925, 0.819], ["Ti", 0.1875, 0.8261, 0.8253], ["O", 0.1651, 0.9925, 0.6995], ["O", 0.0169, 0.5082, 0.959], ["Al", 0.0356, 0.255, 0.8023], ["O", 0.6988, 0.5121, 0.9117], ["O", 0.0009, 0.7867, 0.8515], ["Ti", 0.6621, 0.004, 0.6717], ["O", 0.4109, 0.505, 0.859], ["Ti", 0.7059, 0.8213, 0.7216], ["N", 0.4933, 0.0138, 0.9578], ["Ti", 0.671, 0.6769, 0.9402], ["O", 0.921, 0.3486, 0.7141], ["Ti", 0.4313, 0.6649, 0.7604], ["O", 0.9462, 0.9853, 0.8654], ["O", 0.1719, 0.8259, 0.6557], ["Ti", 0.945, 0.7117, 0.7764], ["Ti", 0.8065, 0.9995, 0.9392], ["O", 0.8595, 0.8042, 0.7984], ["Ti", 0.9885, 0.8473, 0.9411], ["O", 0.0286, 0.9898, 0.6555], ["Ti", 0.4405, 0.1906, 0.7477], ["Ti", 0.7406, 0.0832, 0.8355], ["N", 0.5336, 0.6463, 0.7135], ["Ti", 0.4836, 0.952, 0.7296], ["O", 0.6861, 0.013, 0.7989], ["O", 0.1199, 0.46, 0.8097], ["O", 0.3597, 0.1678, 0.9561], ["O", 0.1351, 0.3299, 0.9615], ["Al", 0.5805, 0.2326, 0.8683], ["O", 0.187, 0.5051, 0.9154], ["N", 0.8268, 0.1659, 0.6585], ["O", 0.1646, 0.8563, 0.9612], ["Ti", 0.1666, 0.6225, 0.6754], ["Ti", 0.0245, 0.6645, 0.8733], ["N", 0.2982, 0.4765, 0.7492], ["Ti", 0.5465, 0.3154, 0.6888], ["O", 0.7189, 0.6811, 0.8592], ["O", 0.9517, 0.0611, 0.8077], ["N", 0.034, 0.6692, 0.7019], ["O", 0.9259, 0.4912, 0.8592], ["O", 0.5133, 0.536, 0.6528], ["Ti", 0.7388, 0.8274, 0.8801], ["N", 0.8336, 0.1719, 0.9603], ["O", 0.6404, 0.7835, 0.7622], ["Ti", 0.0585, 0.0672, 0.8971], ["O", 0.3144, 0.1273, 0.6541], ["Ti", 0.4985, 0.6692, 0.6715], ["O", 0.8365, 0.562, 0.7549], ["N", 0.6509, 0.8426, 0.6565], ["N", 0.8597, 0.8665, 0.916], ["O", 0.8718, 0.8296, 0.7061], ["Ti", 0.8869, 0.5021, 0.7203], ["Al", 0.3067, 0.9867, 0.9382], ["Ti", 0.5068, 0.3208, 0.933], ["O", 0.92, 0.2481, 0.8328], ["O", 0.8665, 0.6919, 0.6533], ["N", 0.3388, 0.6716, 0.6564], ["O", 0.1944, 0.7255, 0.8583], ["Ti", 0.3396, 0.9951, 0.6767], ["O", 0.5395, 0.5144, 0.9595], ["Ti", 0.9861, 0.322, 0.6766], ["O", 0.1272, 0.2817, 0.6548], ["Ti", 0.1706, 0.1613, 0.6764], ["O", 0.5912, 0.6892, 0.9047], ["N", 0.674, 0.3427, 0.957], ["Ti", 0.4113, 0.4434, 0.7225], ["Ti", 0.264, 0.1598, 0.7968], ["O", 0.9764, 0.9789, 0.9635], ["O", 0.3184, 0.8347, 0.9191], ["N", 0.6523, 0.8269, 0.9589], ["Ti", 0.6763, 0.1801, 0.9322], ["O", 0.4927, 0.9959, 0.6553], ["N", 0.0792, 0.8391, 0.7515], ["Ti", 0.0789, 0.0132, 0.7327], ["O", 0.4121, 0.6269, 0.8022], ["O", 0.58, 0.3814, 0.8579], ["Al", 0.0198, 0.4254, 0.8424], ["O", 0.018, 0.6589, 0.9151], ["Ti", 0.5766, 0.5195, 0.8764], ["Ti", 0.2907, 0.4871, 0.8233], ["O", 0.0756, 0.5637, 0.7499], ["N", 0.5369, 0.2006, 0.9078], ["O", 0.1699, 0.4474, 0.8611], ["N", 0.3671, 0.7825, 0.7512], ["N", 0.5158, 0.3722, 0.7383], ["O", 0.443, 0.1963, 0.7963], ["N", 0.8424, 0.6688, 0.958], ["Ti", 0.4955, 0.8706, 0.9382], ["O", 0.1684, 0.4872, 0.699], ["O", 0.2189, 0.2965, 0.8108], ["N", 0.6436, 0.9519, 0.712]]}, "definitions": "The barrier for holes is the channel's valence edge less the insulator's, and that for electrons is the insulator's conduction edge less the channel's. By our own rule, the glass's valence edge passes over one filled level for every 20 anions, which in oxides usually puts it 0.2 to 0.7 eV under the highest, and with nitrogen can put it further. Its conduction edge passes over up to as many empty levels that are spread over fewer than ten atoms.", "run_times": ["r²SCAN and HSE06 on the channel's crystal (4 atoms): 11 s on 16 vCPUs (Intel Xeon).", "melt, quench and vibrations of the glass with PET-MAD, 6 runs (108 atoms): 963 to 1,600 s each on 4 vCPUs (AMD EPYC, Intel Xeon).", "r²SCAN relaxation of the glass in the DFT code, 6 runs (108 atoms): 218 to 569 s each on 16 vCPUs (Intel Xeon).", "levels of the glass in the DFT code, once with HSE06 and twice with dielectric-dependent PBE0, 6 runs (108 atoms): 482 to 728 s each on 16 vCPUs (Intel Xeon).", "melt and quench of the insulator on the channel with PET-MAD, 10 runs (292 atoms): 790 to 1,456 s each on 16 vCPUs (AMD EPYC, Intel Xeon).", "r²SCAN relaxation of the stack in the DFT code, 10 runs (382 atoms): 451 to 1,203 s each on 16 vCPUs (Intel Xeon)."]}